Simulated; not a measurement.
{"conductor": "Ta (bcc)", "boundary": "Σ99 (7 7 10)[1-10] symmetric tilt boundary", "disorientation_deg": 62.6, "series": ["The resistance of grain boundaries in Ta (bcc): symmetric tilt about [1-10]", "The resistance of the Σ99 (7 7 10)[1-10] symmetric tilt boundary in cubic conductors"], "method": "Landauer transmission at zero bias between two semi-infinite perfect crystals, from plane-wave PAW DFT in our DFT code, in r²SCAN, PBEsol, LAK (the meta-GGA of Lebeda, Aschebrock and Kümmel) and PBEsol+SOC (with spin–orbit coupling), all on one structure. The junction's potential comes from a slab of 237 atoms, with about 15 Å or more of each crystal, k-points that span 38 Å or more, a Gaussian smearing of 0.1 eV and no search for lower electronic states. Each crystal's potential comes from a bulk run of its own. The plane waves fade out smoothly around 330 eV in r²SCAN, 300 eV in PBEsol, 570 eV in LAK and 300 eV in PBEsol+SOC. The conductance per area, G, is averaged over the electrons' energies at 300 K, with the atoms at rest, and is summed over 118 inequivalent k-points in r²SCAN, which the program refined. With G₁ and G₂ the perfect crystals' ballistic conductances, the specific resistance is 1/G − (1/G₁ + 1/G₂)/2, a formula that takes the arriving electrons' directions to be randomised. 1 fΩ m² is 10⁻¹⁵ Ω m². In r²SCAN, PBEsol, LAK and PBEsol+SOC we left out the program's second self-consistent run, at 300 K and on refined k-points.", "structure_found_by": "The clean boundary is flat, ordered and at 0 K. 10,202 trials on interatomic potentials, ranked by the learned potential PET-MAD, proposed its forms. r²SCAN relaxed the best in a periodic bicrystal, whose boundaries are about 13 Å apart, and this is the lowest that ended soundly, or the simplest that ties with it. It was then set between two perfect crystals at r²SCAN's lattice, which were held at the offset of that bicrystal's grains, and r²SCAN relaxed the 26 Å between them again, in a slab with about 7 Å or more of each.", "tests": "On 15 ordered grain boundaries in 11 conductors, 25 Å of each crystal in the slab changed the resistance by at most 0.5%. Relaxing a region about 10 Å thicker around each of those boundaries changed its resistance by at most 2%. As a second code, SIESTA with TBtrans repeated 200 of our smaller ordered boundaries in PBEsol, on the same structures and by the same formula. Of those, 95 had a guest, and 183 were drawn at random. It gave no result on 2 more. Our DFT code's whole resistance differed from SIESTA's by a median 1.3%, and by at most 20%.", "lab_check": "This method missed its lab check. As a share of what measured polycrystals show for each boundary crossed, which is itself uncertain by up to twofold, the median resistance of clean coincidence boundaries was about 90% in Al, 20% in Cu and 20% in Ni. Against less certain measurements it was about 50% in Au and 80% in Mo. Aluminium's coherent twin resisted 9 times as much as in its one measurement, in each of two programs. Earlier studies by this method missed too, as real boundaries in bulk metals resisted more than the calculated ones.", "doubts": ["Some of these results are doubtful; see the notes after them."], "results": {"r²SCAN": {"specific_resistance_fOhm_m2": 0.648, "conductance_per_fOhm_m2": 0.8129, "perfect_crystal's_ballistic_conductance_per_fOhm_m2": 1.72, "percent_of_channels_reflected": 52.7, "program's_estimate_of_the_k_sum's_error_in_the_conductance_percent": 0.7}, "PBEsol": {"specific_resistance_fOhm_m2": 0.616, "conductance_per_fOhm_m2": 0.8461, "perfect_crystal's_ballistic_conductance_per_fOhm_m2": 1.77, "percent_of_channels_reflected": 52.1, "program's_estimate_of_the_k_sum's_error_in_the_conductance_percent": 0.5}, "LAK": {"specific_resistance_fOhm_m2": 0.705, "conductance_per_fOhm_m2": 0.7594, "perfect_crystal's_ballistic_conductance_per_fOhm_m2": 1.63, "percent_of_channels_reflected": 53.5, "program's_estimate_of_the_k_sum's_error_in_the_conductance_percent": 0.7}, "PBEsol+SOC": {"specific_resistance_fOhm_m2": 0.629, "conductance_per_fOhm_m2": 0.8346, "perfect_crystal's_ballistic_conductance_per_fOhm_m2": 1.76, "percent_of_channels_reflected": 52.5, "program's_estimate_of_the_k_sum's_error_in_the_conductance_percent": 0.6}}, "range_across_methods_as_percent_of_their_mean": 13.7, "resistivity_that_one_such_boundary_across_a_line_every_10_nm_would_add_uOhm_cm": {"r²SCAN": 6.48, "PBEsol": 6.16, "LAK": 7.05, "PBEsol+SOC": 6.29}, "copper_calculated_likewise": {"boundary": "Σ5 (210)[001] symmetric tilt boundary", "specific_resistance_fOhm_m2": {"r²SCAN": 0.142, "PBEsol": 0.14, "LAK": 0.146}, "this_boundary's_over_that": {"r²SCAN": 4.6, "PBEsol": 4.4, "LAK": 4.8}}, "the_boundary": {"about": "In r²SCAN, for the clean boundary in the periodic bicrystal. A bond joins atoms within 3.99 Å. An atom is disturbed if its neighbours lie, as a root mean square, over a tenth of the shortest bond from their places in either grain. The grains are distorted even in their middles, so the bicrystal's two boundaries interact. ", "lattice_constants_A": [3.305, 3.305, 3.305], "energy_J_m2": 1.294, "excess_volume_A3_per_A2": 0.09, "repeat's_area_A2": 76.8, "the_boundary's_plane_is": "no mirror or glide plane", "disturbed_atoms_per_nm2": 28.6, "net_bonds_missing_per_nm2": 3.9, "shortest_distances_A": {"bicrystal": {"Ta–Ta": 2.56}, "bulk": {"Ta–Ta": 2.86}}}, "its_electrons": {"method": "r²SCAN", "percent_reflected_at_0.15_eV_below_the_Fermi_level_at_it_and_0.15_eV_above": [54, 53, 52], "least_and_most_Bader_charge_e": {"between_the_crystals": {"Ta": [-0.32, 0.17]}, "in_the_lower_crystal": {"Ta": -0.01}}}, "structure": {"repeat_in_the_plane_A": [[4.6737, 0.0, 0.0], [0.0, 16.4413, 0.0]], "lower_crystal": {"fills_the_heights_below_A": 0.564, "vectors_A": [[-4.6737, 0.0, 0.0], [0.0, -16.4413, 0.0], [2.3369, -6.809, 0.2349]], "atoms_A": [["Ta", 0.0, 10.604, 6.788]]}, "atoms_between_A": [["Ta", 0.0, 6.779, 0.686], ["Ta", 2.337, 16.403, 0.919], ["Ta", 0.0, 9.603, 1.154], ["Ta", 2.337, 2.792, 1.375], ["Ta", 0.0, 12.431, 1.622], ["Ta", 2.337, 5.624, 1.857], ["Ta", 0.0, 15.249, 2.108], ["Ta", 2.337, 8.446, 2.332], ["Ta", 0.0, 1.636, 2.56], ["Ta", 2.337, 11.268, 2.8], ["Ta", 0.0, 4.463, 3.029], ["Ta", 2.337, 14.078, 3.298], ["Ta", 0.0, 7.283, 3.524], ["Ta", 2.337, 0.462, 3.725], ["Ta", 0.0, 10.116, 3.975], ["Ta", 2.337, 3.296, 4.182], ["Ta", 0.0, 12.922, 4.461], ["Ta", 2.337, 6.112, 4.689], ["Ta", 0.0, 15.741, 4.915], ["Ta", 2.337, 8.94, 5.126], ["Ta", 0.0, 2.142, 5.354], ["Ta", 2.337, 11.771, 5.628], ["Ta", 0.0, 4.956, 5.85], ["Ta", 2.337, 14.571, 6.125], ["Ta", 0.0, 7.771, 6.323], ["Ta", 2.337, 0.967, 6.497], ["Ta", 0.0, 10.621, 6.801], ["Ta", 2.337, 3.808, 7.01], ["Ta", 0.0, 13.398, 7.319], ["Ta", 2.337, 6.6, 7.535], ["Ta", 0.0, 16.229, 7.696], ["Ta", 2.337, 9.443, 7.875], ["Ta", 0.0, 2.658, 8.164], ["Ta", 2.337, 12.261, 8.527], ["Ta", 0.0, 5.421, 8.718], ["Ta", 2.337, 15.035, 8.94], ["Ta", 0.0, 8.248, 9.104], ["Ta", 2.337, 1.461, 9.212], ["Ta", 0.0, 11.149, 9.725], ["Ta", 2.337, 4.316, 9.912], ["Ta", 0.0, 13.92, 10.166], ["Ta", 2.337, 7.034, 10.362], ["Ta", 0.0, 0.296, 10.448], ["Ta", 2.337, 9.83, 10.497], ["Ta", 0.0, 3.236, 11.065], ["Ta", 2.337, 12.819, 11.411], ["Ta", 0.0, 5.966, 11.611], ["Ta", 2.337, 15.587, 11.692], ["Ta", 2.337, 1.927, 11.802], ["Ta", 0.0, 8.776, 11.825], ["Ta", 2.337, 4.86, 12.857], ["Ta", 0.0, 14.629, 12.96], ["Ta", 2.337, 10.463, 12.976], ["Ta", 2.337, 7.622, 13.112], ["Ta", 0.0, 0.948, 13.14], ["Ta", 0.0, 12.013, 13.351], ["Ta", 2.337, 2.478, 14.288], ["Ta", 2.337, 16.142, 14.454], ["Ta", 0.0, 9.4, 14.468], ["Ta", 0.0, 6.617, 14.469], ["Ta", 2.337, 13.393, 14.499], ["Ta", 0.0, 3.918, 14.818], ["Ta", 2.337, 10.772, 15.557], ["Ta", 0.0, 1.113, 15.806], ["Ta", 0.0, 14.69, 15.857], ["Ta", 2.337, 7.958, 15.893], ["Ta", 2.337, 5.162, 15.973], ["Ta", 0.0, 11.956, 16.502], ["Ta", 2.337, 2.357, 16.889], ["Ta", 0.0, 9.132, 17.148], ["Ta", 2.337, 15.903, 17.202], ["Ta", 0.0, 6.295, 17.336], ["Ta", 2.337, 13.116, 17.608], ["Ta", 0.0, 3.538, 17.89], ["Ta", 2.337, 10.316, 18.276], ["Ta", 0.0, 0.672, 18.461], ["Ta", 2.337, 7.464, 18.624], ["Ta", 0.0, 14.275, 18.766], ["Ta", 2.337, 4.677, 19.02], ["Ta", 0.0, 11.502, 19.375], ["Ta", 2.337, 1.864, 19.617], ["Ta", 0.0, 8.652, 19.845], ["Ta", 2.337, 15.453, 19.972], ["Ta", 0.0, 5.817, 20.195], ["Ta", 2.337, 12.656, 20.503], ["Ta", 0.0, 3.034, 20.747], ["Ta", 2.337, 9.835, 21.032], ["Ta", 0.0, 0.195, 21.197], ["Ta", 2.337, 6.984, 21.41], ["Ta", 0.0, 13.811, 21.652], ["Ta", 2.337, 4.18, 21.906], ["Ta", 0.0, 11.003, 22.186], ["Ta", 2.337, 1.361, 22.392], ["Ta", 0.0, 8.156, 22.617], ["Ta", 2.337, 14.974, 22.815], ["Ta", 0.0, 5.335, 23.059], ["Ta", 2.337, 12.158, 23.328], ["Ta", 0.0, 2.525, 23.552], ["Ta", 2.337, 9.323, 23.8], ["Ta", 0.0, 16.136, 24.002], ["Ta", 2.337, 6.498, 24.233], ["Ta", 0.0, 13.319, 24.487], ["Ta", 2.337, 3.684, 24.73], ["Ta", 0.0, 10.492, 24.985], ["Ta", 2.337, 0.855, 25.196], ["Ta", 0.0, 7.654, 25.43], ["Ta", 2.337, 14.471, 25.663], ["Ta", 0.0, 4.833, 25.903], ["Ta", 2.337, 11.647, 26.152]], "upper_crystal": {"fills_the_heights_above_A": 26.255, "vectors_A": [[4.6737, 0.0, 0.0], [0.0, 16.4413, 0.0], [-2.3369, 6.809, 0.2349]], "atoms_A": [["Ta", 0.0, 5.838, 20.266]]}}, "notes_on_the_results": {"doubts": ["The bicrystal in which it was searched was distorted even in its grains' middles, so thicker grains may have another form.", "In the transmission's longer slab r²SCAN leaves a force of 0.13 eV/Å on a relaxed atom."]}, "run_times": ["r²SCAN relaxation between two leads, in our DFT code (169 atoms): 25 s on one H100.", "r²SCAN transmission in our DFT code (237 atoms): 320 s on one H100.", "PBEsol transmission in our DFT code (237 atoms): 318 s on one H100.", "LAK transmission in our DFT code (237 atoms): 377 s on one H100.", "PBEsol+SOC transmission in our DFT code (237 atoms): 2,102 s on one H100."]}